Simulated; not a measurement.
{"formula": "KBr", "space_group": "Fm-3m", "property": "sound speeds, the Debye temperature, and rough estimates of the thermal conductivity", "method": {"name": "Christoffel's equation for sound, starting from the crystal as relaxed in LDA", "program": "dft", "run_in": "LDA", "by_quantity": ["Debye temperature, longitudinal speed of sound, transverse speed of sound: LDA, from the elastic constants"], "in_general": "The elastic constants, from strained cells in the ground state's own method, give the speeds and the Debye temperature. Cahill's model gives the conductivity of a glass, and Slack's formula a rough one for the crystal, with no scattering calculated and the anharmonicity guessed from Poisson's ratio. In our test on 51 measured crystals, with r²SCAN's elastic constants, Slack's was typically off by a factor of 2.6, either way. The ground state's own program gives the stresses. Our own scripts fit the elastic constants to them, and apply the published formulas."}, "values": {"longitudinal_sound_speed_of_a_polycrystal_in_km/s": 3.3, "shear_sound_speed_of_a_polycrystal_in_km/s": 1.78, "Debye_mean_of_the_sound_speeds_in_km/s": 1.87, "highest_sound_speed_in_any_direction_in_km/s": 4.06, "lowest_sound_speed_in_any_direction_in_km/s": 1.29, "acoustic_impedance_of_a_polycrystal_in_MRayl": 10.1, "Debye_temperature_from_the_elastic_constants_in_K": 175, "least_lattice_thermal_conductivity_at_300_K_by_Cahill's_model_in_W/(m_K)": 0.37, "lattice_thermal_conductivity_at_300_K_by_Slack's_formula_in_W/(m_K)": 2.2}, "structure": {"cell": {"a": 6.373}, "sites": [["K", "4a", 0, 0, 0], ["Br", "4b", 0.5, 0.5, 0.5]], "relaxed_in": "LDA", "starting_structure": "a measured one from the Crystallography Open Database"}, "notes_on_the_results": {"notes": ["Sound, from the elastic constants by the DFT code's LDA: in a polycrystal 3.30 km/s lengthwise and 1.78 in shear, from a bulk modulus of 20.3 GPa, a shear modulus of 9.7 GPa and a density of 3.05 g/cm³. Its acoustic impedance is 10.1 MRayl.", "The three waves' speeds in km/s are 4.06, 1.29 and 1.29 along a. Over all directions they range from 1.29 to 4.06.", "Debye temperature: 175 K, from a mean speed of 1.87 km/s, which is over the single crystal's directions and weights the slowest waves most.", "Cahill's model gives 0.37 W/(m K) at 300 K for the conductivity that its lattice would have as a glass, which is roughly the least that it could have.", "Slack's formula gives 2.2 W/(m K) at 300 K, for 2 atoms in the primitive cell and a Grüneisen parameter of 1.73, which is only guessed from Poisson's ratio, 0.29. No scattering of phonons was calculated."]}, "run_times": {"this_calculation": ["LDA relaxation in a fixed cell for the elastic constants, 2 runs (2 atoms, 7×7×7 k-mesh, 1 step): 1 s each on 4 vCPUs (Intel Xeon)."]}}